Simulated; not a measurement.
{"step": "cyclo[CH(SiI2)CHCHCHCH]* → (Cp)* + SiI2*", "abbreviations": {"Cp": "cyclopentadienyl, C5H5"}, "face": "NbSi₂(10-12)", "about": "Part of a network of reactions for the thermal atomic layer deposition of NbSi2 on itself. The slab was cut from the crystal at rev-vdW-DF2's lattice (a = 4.810, c = 6.607 Å), and is 7.6 Å thick, with its lowest 52% of atoms held and Si outermost. In rev-vdW-DF2 it had the lowest surface energy, by only 1 to 3%, of 24 endings of 6 low-index faces that aren't polar, each in its smallest cell, at chemical potentials midway between those of the film's equilibria with its two neighbouring solids. In rev-vdW-DF2's tests of this slab with Cl, CO and an adatom, a finer k-mesh than the energies' moved an energy of adsorption by up to 0.006 eV (0.5%), a wider cell (where the site was the same) by 0.01 eV (1.0%), and more held layers by 0.03 eV (2.5%), where the percentages are of those energies' mean size.", "method": "Plane-wave PAW DFT in our DFT code. rev-vdW-DF2 made the structures and vibrations, from starts that learned potentials proposed, and r²SCAN+rVV10, optB88-vdW and RPBE are single points on those structures. optB88-vdW is close kin to rev-vdW-DF2, so their agreement shows little, and RPBE has no dispersion, so it binds large fragments too weakly. A star marks what is adsorbed. Each fragment is alone in its cell on a clean face, where a film that grows is crowded and rough. Energies are electronic, with no zero-point energy unless they say so. The slab is Nb27Si60, with its lowest 45 atoms held, in a cell of 1.53 nm² by 25 Å, with a dipole correction. Its k-mesh is 2×2 shifted for structures and 3×3 shifted for energies, which are extrapolated from a Gaussian smearing of 0.2 eV. Each energy had a search for lower electronic states. rev-vdW-DF2's also tested for a magnet, and the other methods have spin only where it found one. Wavenumbers are with the slab held still, so by the reduced mass the stretch of a bond to one of its atoms is too low, by up to about half where that atom is much the lighter. Reactants and products are each at their lowest found, and apart, from runs that aren't among those timed here. Atoms count as bonded within 1.22 times the sum of their covalent radii plus 0.1 Å, and hollows of different stacking aren't told apart.", "search": "The learned potential PET-MAD began 18 scans and 40 guesses with the bonds half made, and refined the lowest, which it also tried at 24 other places. Another learned potential climbed from 32 copies of the lowest tops. DFT tried 1 of the lowest paths, and a lower one may exist. Moves between sites and conformers are taken to be faster than the step. One calculator jumped between all these structures, which is the likely cause of any warning on its trajectory's energy.", "known_errors": ["Against 15 barriers of small molecules on Ru, Rh, Ir and NiAl, derived from measurements (three are those of functionals that match molecular beams, one of them RPBE), the mean absolute error was 0.41 eV (46% of the mean size) in rev-vdW-DF2, 0.50 (55%) in r²SCAN+rVV10, 0.35 (39%) in optB88-vdW and 0.16 (18%) in RPBE. On average rev-vdW-DF2 put the 7 from the gas 0.56 eV (77%) too low, the 5 splittings on the surface 0.29 eV (31%) too low and the 3 recombinations 0.28 eV (22%) too high. In rev-vdW-DF2, 29 differences between them of over 0.2 eV (0.87 on average) were 58% off, and 86% had the right sign. So rev-vdW-DF2 missed our pass mark (0.2 eV and 25%, with differences under 50% off and 85% right in sign). RPBE met it. Trends between faces are barely tested. No measured case had a halogen, a precursor or a large ligand, or was on Mo or a silicide.", "A random 162 steps were searched again on PET-MAD alone, about three times as hard and from another seed. In rev-vdW-DF2 its top was over 0.1 eV lower (about 14% of a typical barrier) in 24, and that much higher in 11. Only 10 of the lower ones were converged saddles that lead to the products, and those were at most 0.5 eV lower.", "As a test of the program alone, VASP made r²SCAN+rVV10 single points on the same structures for 1099 steps of smaller fragments without spin. Its barriers differed from our DFT code's by a mean 0.004 eV (0.6% of their mean size), and by at most 0.03."], "outcome": "The top is a saddle that was converged on DFT's forces, with a negative curvature along its mode. DFT relaxations from its two sides gave the structures before and after it. Those could stop at 0.05 eV/Å, so either may be a shelf and no true minimum.", "top_above_the_reactants_eV": {"rev-vdW-DF2": 1.13, "r²SCAN+rVV10": 1.27, "optB88-vdW": 1.0, "RPBE": 0.86, "range": "0.41 eV, 38% of their mean size (0.27 eV without RPBE)"}, "reaction_energy_eV": {"rev-vdW-DF2": 0.43, "r²SCAN+rVV10": 0.19, "optB88-vdW": 0.35, "RPBE": -0.1, "range": "0.53 eV, 198% of their mean size (0.24 eV without RPBE)", "signs": "differ, but only by RPBE's"}, "rates": {"about": "By transition-state theory, at kT/h over the highest in free energy of the top and the two sides, with no tunnelling, diffusion or count of equivalent paths. Where two fragments meet, a constant is per site, and is to be multiplied by both coverages. The adsorbate's atoms vibrate harmonically on a rigid slab, with imaginary modes and those under 50 cm⁻¹ raised to that, which understates the entropy of what is loosely bound.", "°C": [200, 300, 400], "forward": {"rev-vdW-DF2_zero_point_change_to_the_top_eV": -0.04, "rev-vdW-DF2_prefactor_over_the_top_at_300_°C_per_s": "4.6e+13", "log10_rate_constant_per_s": {"rev-vdW-DF2": [2.0, 4.1, 5.6], "r²SCAN+rVV10": [0.5, 2.9, 4.5], "optB88-vdW": [3.4, 5.3, 6.6], "RPBE": [4.9, 6.5, 7.6], "range": [4.4, 3.6, 3.1], "range_without_RPBE": [2.9, 2.4, 2.1]}}, "backward": {"rev-vdW-DF2_zero_point_change_to_the_top_eV": -0.03, "rev-vdW-DF2_prefactor_over_the_top_at_300_°C_per_s": "2.9e+12", "log10_rate_constant_per_s": {"rev-vdW-DF2": [5.3, 6.6, 7.5], "r²SCAN+rVV10": [1.3, 3.2, 4.6], "optB88-vdW": [5.9, 7.1, 7.9], "RPBE": [2.5, 4.3, 5.5], "range": [4.6, 3.9, 3.3], "range_without_RPBE": [4.6, 3.9, 3.3]}}}, "in_rev-vdW-DF2": {"apart": {"cyclo[CH(SiI2)CHCHCHCH]*": "I to 1 Nb and 1 Si (×2); Si to 2 Nb and 2 Si; C to 1 Si (×2); C to 1 Nb", "(Cp)*": "C to 1 Nb (×2); C to 1 Si", "SiI2*": "I to 1 Nb; Si to 1 Nb and 3 Si"}, "along_the_path": {"before": {"eV_against_the_top_on_the_structures_mesh": -0.96, "parting_Si2–C4_Å": 1.93, "bonded": "Si to 1 Nb and 1 Si; I to 1 Nb and 1 Si; C to 1 Si (×2); C to 1 Nb (×2)"}, "top": {"eV_against_the_top_on_the_structures_mesh": 0.0, "parting_Si2–C4_Å": 2.47, "bonded": "Si to 1 Nb and 1 Si; I to 1 Nb and 1 Si; C to 1 Nb; C to 1 Si"}, "after": {"eV_against_the_top_on_the_structures_mesh": -0.51, "parting_Si2–C4_Å": 3.82, "bonded": "Si to 1 Nb and 2 Si; I to 1 Nb and 1 Si; C to 1 Nb; C to 1 Si"}}, "at_the_top": {"bonds_to_the_slab_Å": {"Si2–Nb(s)": [2.56], "Si2–Si(s)": [2.71], "I3–Nb(s)": [3.04], "I3–Si(s)": [3.08], "C10–Nb(s)": [2.72], "C12–Si(s)": [2.01]}, "own_bonds_Å": {"I1–Si2": 2.55, "Si2–I3": 2.67, "C4–C6": 1.41, "C6–C8": 1.43, "C8–C10": 1.4, "C4–C12": 1.48, "C10–C12": 1.49}, "bader_charge_e": -0.93, "bader_charges_e": {"I1": -0.44, "Si2": 0.56, "I3": -0.36, "C4": -0.17, "C6": -0.06, "C8": -0.09, "C10": -0.17, "C12": -0.49}, "work_function_eV": {"clean": 4.98, "with_it": 4.63}, "d_band_centre_of_the_bonded_atoms_when_clean_eV": 0.62, "largest_move_of_a_slab_atom_Å": 0.19, "wavenumbers_cm-1": "208i 25 34 50 63 76 95 96 111 146 166 217 243 304 327 539 597 648 704 763 796 825 871 901 930 966 1035 1040 1062 1219 1251 1340 1350 1422 3026 3034 3112 3126 3138", "structure_Å": "I1 0.00 0.00 3.18; Si2 -0.11 -1.79 1.37; I3 1.54 -3.68 2.30; C4 -2.03 -3.00 2.34; H5 -1.64 -2.36 3.14; C6 -2.03 -4.41 2.43; H7 -1.31 -5.00 2.99; C8 -3.22 -4.92 1.82; H9 -3.53 -5.96 1.86; C10 -3.97 -3.86 1.32; H11 -5.03 -3.88 1.09; C12 -3.20 -2.60 1.52; H13 -3.74 -1.70 1.81; Nb(s) -0.15 -1.38 -1.16; Si(s) 2.20 -1.79 -0.05; Nb(s) 1.21 -4.29 -0.66; Nb(s) -3.43 -4.97 -1.11; Si(s) -2.55 -2.34 -0.36"}}, "notes": ["Past the top further bonds part, to give (Cp)* + SiI* + I*, so the path doesn't end at the equation's products, and any backward rate follows only from detailed balance."], "doubts": ["Some of these results are doubtful; see the notes after them."], "notes_on_the_results": {"doubts": ["cyclo[CH(SiI2)CHCHCHCH]* is 0.14 eV higher in rev-vdW-DF2 in the lowest pose found with no bond past the usual limit.", "SiI2* moves distant atoms of the slab by up to 0.8 Å, so its energy may include a change of the face itself."]}, "run_times": ["a search for a fragment's poses with the learned potential PET-MAD (100 atoms): 926 s on 16 vCPUs (Intel Xeon).", "a search for a step's saddles with the learned potential PET-MAD (100 atoms): 2,031 s on 16 vCPUs (AMD EPYC).", "rev-vdW-DF2 search for a saddle and its ends in our DFT code, with the learned potential PET-MAD choosing the steps, 2 runs (100 atoms): 507 to 1,025 s each on 16 vCPUs (AMD EPYC, Intel Xeon).", "rev-vdW-DF2 relaxation of a slab in our DFT code (87 atoms): 33 s on 16 vCPUs (AMD EPYC).", "rev-vdW-DF2 single point on a slab in our DFT code, with a search for lower electronic states, 3 runs (87 to 100 atoms): 16 to 228 s each on 16 vCPUs (AMD EPYC).", "r²SCAN+rVV10 single point on a slab in our DFT code, with a search for lower electronic states, 2 runs (87 to 100 atoms): 89 to 147 s each on 16 vCPUs (AMD EPYC).", "optB88-vdW single point on a slab in our DFT code, with a search for lower electronic states, 2 runs (87 to 100 atoms): 46 to 48 s each on 16 vCPUs (AMD EPYC).", "RPBE single point on a slab in our DFT code, with a search for lower electronic states, 2 runs (87 to 100 atoms): 24 to 138 s each on 16 vCPUs (AMD EPYC, Intel Xeon).", "searches for saddles and their ends with a learned potential, and not DFT (100 atoms): 18 s on one shared H100.", "rev-vdW-DF2 force constants of an adsorbate by finite differences in our DFT code, 3 runs (100 atoms): 339 to 943 s each on 16 vCPUs (AMD EPYC, Intel Xeon)."]}